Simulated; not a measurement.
{"series": "Nb on Al's site in different crystals", "what_changes": "the host, in order of its band gap", "about": "These values are gathered from the members' own records, and the series may have further members that aren't given here. A pair of members is compared in the methods that have both. The methods disagree on it if two put it in opposite orders, each by more than any stated margin, and it's otherwise too close to tell if one is within that margin. Signs are counted likewise. A percentage is null where the mean size is within the margin. Agreement between methods doesn't show that they're right.", "quantities": [{"quantity": "the donor level, at which it stops being positive, in eV below the conduction-band bottom", "methods_and_checks": ["Each member is one guest atom in a supercell at one k-point, corrected for the cell's size, and usually by a larger cell in r²SCAN, which in narrow gaps has four. With VASP its structures were searched for in PBEsol and relaxed in r²SCAN, with rVV10 where that is named. The hybrids HSE06 and DD-RSH-CAM, in our DFT code, start mainly from those and from each other's, and r²SCAN's levels are set against HSE06's band edges, so the three aren't independent. Spin–orbit coupling is left out. Where an element has several sites, members may be on different ones. A value that isn't settled is left out, and the members' own records have further doubts. On 104 measured levels r²SCAN was 14% of the gap off on average, which passed our mark. It missed on 3d metals on a site and in Ge. On 105 measured levels HSE06 was 13% of the gap off on average, which passed our mark. It missed on 3d metals on a site, on interstitials and in Ge. On 98 measured levels DD-RSH-CAM was 16% of the gap off on average, which passed our mark. It missed on 3d metals on a site, on interstitials, in Ge, on single acceptors, on interstitial hydrogen and on 3d metals. The tests of the method as it's run here weren't blind: the calculation, and our rules for which values count, were refined after results on those cases had been seen, though nothing was fitted to them. In earlier blind tests against measurement, all three passed our mark on hydrogen and missed it on single donors, and r²SCAN passed it on 3d metals and missed it on single acceptors. A level in the gap is never negative, so the tally of signs says nothing here."], "members": [{"member": "In3AlAs4 (P-43m)", "r²SCAN+rVV10": 0.47, "HSE06": 0.53, "DD-RSH-CAM": 0.67}, {"member": "GaAlSb2 (P-4m2)", "note": "None was found in HSE06 and DD-RSH-CAM.", "r²SCAN+rVV10": 0.99}, {"member": "Al2SbAs (P-4m2)", "r²SCAN+rVV10": 0.9, "HSE06": 1.05, "DD-RSH-CAM": 1.15}, {"member": "Ga7AlAs8 (F-43m)", "r²SCAN": 1.13, "HSE06": 1.17, "DD-RSH-CAM": 1.39}, {"member": "Al4Sb3As (P-43m)", "r²SCAN+rVV10": 1.09, "HSE06": 1.25, "DD-RSH-CAM": 1.33}, {"member": "Ga3AlAs4 (P-43m)", "r²SCAN": 1.25, "HSE06": 1.29, "DD-RSH-CAM": 1.51}, {"member": "Al8SbAs7 (F-43m)", "r²SCAN": 1.17, "HSE06": 1.3, "DD-RSH-CAM": 1.44}, {"member": "AlSb (F-43m)", "r²SCAN+rVV10": 1.52, "HSE06": 1.68, "DD-RSH-CAM": 1.75}, {"member": "GaAlAs2 (P-4m2)", "r²SCAN": 1.27, "HSE06": 1.33, "DD-RSH-CAM": 1.5}, {"member": "AlAs (F-43m)", "r²SCAN": 1.3, "HSE06": 1.4, "DD-RSH-CAM": 1.54}, {"member": "InAl3As4 (P-43m)", "r²SCAN": 1.34, "HSE06": 1.43, "DD-RSH-CAM": 1.53}, {"member": "Ga3AlP4 (P-43m)", "r²SCAN": 1.58, "HSE06": 1.62, "DD-RSH-CAM": 1.66}, {"member": "InAlP2 (P-4m2)", "r²SCAN": 1.39, "HSE06": 1.48, "DD-RSH-CAM": 1.55}, {"member": "AlP (F-43m)", "r²SCAN": 1.18, "HSE06": 1.28, "DD-RSH-CAM": 1.44}, {"member": "GaAl3P4 (P-43m)", "r²SCAN": 1.28, "HSE06": 1.37, "DD-RSH-CAM": 1.49}, {"member": "InAl3P4 (P-43m)", "r²SCAN": 1.29, "HSE06": 1.38, "DD-RSH-CAM": 1.48}, {"member": "YAl3N4 (Cm)", "r²SCAN": 0.82, "HSE06": 0.86, "DD-RSH-CAM": 0.96}, {"member": "InAl7N8 (Cm)", "r²SCAN": 1.03, "HSE06": 1.14, "DD-RSH-CAM": 1.36}, {"member": "Al7BN8 (Cm)", "r²SCAN": 1.52, "HSE06": 1.61, "DD-RSH-CAM": 1.97}, {"member": "LaAlO3 (R-3c)", "r²SCAN": 0.81, "HSE06": 0.99, "DD-RSH-CAM": 1.26}, {"member": "GaAl7N8 (Cm)", "r²SCAN": 1.62, "HSE06": 1.73, "DD-RSH-CAM": 1.99}, {"member": "ScAl7N8 (Cm)", "r²SCAN": 1.8, "HSE06": 1.85, "DD-RSH-CAM": 2.03}, {"member": "AlN (P6_3mc)", "r²SCAN": 1.95, "HSE06": 2.07, "DD-RSH-CAM": 2.34}, {"member": "Y3Al5O12 (Ia-3d)", "r²SCAN": 1.4, "HSE06": 1.5, "DD-RSH-CAM": 2.19}, {"member": "MgAl2O4 (Fd-3m)", "r²SCAN": 2.58, "HSE06": 2.67, "DD-RSH-CAM": 3.42}, {"member": "Al2O3 (R-3c)", "note": "It was also given starting structures that our other runs suggested, which other members may have lacked.", "r²SCAN": 3.25, "HSE06": 3.41, "DD-RSH-CAM": 4.17}, {"member": "AlF3 (R-3c)", "r²SCAN": 4.48, "HSE06": 4.59, "DD-RSH-CAM": 6.75}], "agreement": {"margin": 0.05, "all methods": {"on_each_member's_sign": {"agree": 26, "disagree": 0}, "on_each_pair's_order": {"agree": 275, "disagree": 9, "too_close_to_tell": 41}}, "DD-RSH-CAM against HSE06": {"on_each_member's_sign": {"agree": 26, "disagree": 0}, "on_each_pair's_order": {"agree": 277, "disagree": 8, "too_close_to_tell": 40}, "mean_difference": 0.303, "mean_absolute_difference_as_percent_of_the_mean_size": 18.8, "mean_absolute_difference_in_changes_between_members_as_percent_of_their_mean_size": 43.1}, "r²SCAN against HSE06": {"on_each_member's_sign": {"agree": 22, "disagree": 0}, "on_each_pair's_order": {"agree": 206, "disagree": 0, "too_close_to_tell": 25}, "mean_difference": -0.0923, "mean_absolute_difference_as_percent_of_the_mean_size": 5.4, "mean_absolute_difference_in_changes_between_members_as_percent_of_their_mean_size": 5.3}, "r²SCAN+rVV10 against HSE06": {"on_each_member's_sign": {"agree": 4, "disagree": 0}, "on_each_pair's_order": {"agree": 6, "disagree": 0}, "mean_difference": -0.132, "mean_absolute_difference_as_percent_of_the_mean_size": 11.8, "mean_absolute_difference_in_changes_between_members_as_percent_of_their_mean_size": 8.5}}}, {"quantity": "the acceptor level, at which it turns negative, in eV above the valence-band top", "methods_and_checks": ["Each member is one guest atom in a supercell at one k-point, corrected for the cell's size, and usually by a larger cell in r²SCAN, which in narrow gaps has four. With VASP its structures were searched for in PBEsol and relaxed in r²SCAN, with rVV10 where that is named. The hybrids HSE06 and DD-RSH-CAM, in our DFT code, start mainly from those and from each other's, and r²SCAN's levels are set against HSE06's band edges, so the three aren't independent. Spin–orbit coupling is left out. Where an element has several sites, members may be on different ones. A value that isn't settled is left out, and the members' own records have further doubts. On 104 measured levels r²SCAN was 14% of the gap off on average, which passed our mark. It missed on 3d metals on a site and in Ge. On 105 measured levels HSE06 was 13% of the gap off on average, which passed our mark. It missed on 3d metals on a site, on interstitials and in Ge. On 98 measured levels DD-RSH-CAM was 16% of the gap off on average, which passed our mark. It missed on 3d metals on a site, on interstitials, in Ge, on single acceptors, on interstitial hydrogen and on 3d metals. The tests of the method as it's run here weren't blind: the calculation, and our rules for which values count, were refined after results on those cases had been seen, though nothing was fitted to them. In earlier blind tests against measurement, all three passed our mark on hydrogen and missed it on single donors, and r²SCAN passed it on 3d metals and missed it on single acceptors. A level in the gap is never negative, so the tally of signs says nothing here."], "members": [{"member": "In3AlAs4 (P-43m)", "note": "None was found in each method."}, {"member": "GaAlSb2 (P-4m2)", "note": "None was found in each method."}, {"member": "Al2SbAs (P-4m2)", "note": "None was found in each method."}, {"member": "Ga7AlAs8 (F-43m)", "note": "None was found in each method."}, {"member": "Al4Sb3As (P-43m)", "note": "None was found in r²SCAN+rVV10.", "HSE06": 1.39, "DD-RSH-CAM": 1.4}, {"member": "Ga3AlAs4 (P-43m)", "note": "None was found in each method."}, {"member": "Al8SbAs7 (F-43m)", "note": "None was found in each method."}, {"member": "AlSb (F-43m)", "r²SCAN+rVV10": 1.42, "HSE06": 1.41, "DD-RSH-CAM": 1.35}, {"member": "GaAlAs2 (P-4m2)", "note": "None was found in each method."}, {"member": "AlAs (F-43m)", "note": "None was found in each method."}, {"member": "InAl3As4 (P-43m)", "r²SCAN": 2.08, "HSE06": 2.02, "DD-RSH-CAM": 2.07}, {"member": "Ga3AlP4 (P-43m)", "r²SCAN": 2.21, "HSE06": 2.24, "DD-RSH-CAM": 2.31}, {"member": "InAlP2 (P-4m2)", "r²SCAN": 2.15, "HSE06": 2.09, "DD-RSH-CAM": 2.17}, {"member": "AlP (F-43m)", "note": "None was found in each method."}, {"member": "GaAl3P4 (P-43m)", "note": "None was found in each method."}, {"member": "InAl3P4 (P-43m)", "r²SCAN": 2.38, "HSE06": 2.31, "DD-RSH-CAM": 2.4}, {"member": "YAl3N4 (Cm)", "note": "None was found in each method."}, {"member": "InAl7N8 (Cm)", "note": "None was found in r²SCAN and HSE06.", "DD-RSH-CAM": 5.18}, {"member": "Al7BN8 (Cm)", "r²SCAN": 4.25, "HSE06": 4.13, "DD-RSH-CAM": 4.82}, {"member": "LaAlO3 (R-3c)", "r²SCAN": 4.94, "HSE06": 5.05, "DD-RSH-CAM": 5.78}, {"member": "GaAl7N8 (Cm)", "r²SCAN": 5.18, "HSE06": 5.12, "DD-RSH-CAM": 5.69}, {"member": "ScAl7N8 (Cm)", "r²SCAN": 4.8, "HSE06": 4.74, "DD-RSH-CAM": 5.4}, {"member": "AlN (P6_3mc)", "r²SCAN": 5.2, "HSE06": 5.14, "DD-RSH-CAM": 5.74}, {"member": "Y3Al5O12 (Ia-3d)", "r²SCAN": 5.67, "HSE06": 5.75, "DD-RSH-CAM": 6.94}, {"member": "MgAl2O4 (Fd-3m)", "r²SCAN": 5.75, "HSE06": 5.74, "DD-RSH-CAM": 7.13}, {"member": "Al2O3 (R-3c)", "note": "It was also given starting structures that our other runs suggested, which other members may have lacked.", "r²SCAN": 6.27, "HSE06": 6.17, "DD-RSH-CAM": 7.4}, {"member": "AlF3 (R-3c)", "r²SCAN": 8.72, "HSE06": 8.74, "DD-RSH-CAM": 12.04}], "agreement": {"margin": 0.05, "all methods": {"on_each_member's_sign": {"agree": 15, "disagree": 0}, "on_each_pair's_order": {"agree": 100, "disagree": 1, "too_close_to_tell": 4}}, "HSE06 against DD-RSH-CAM": {"on_each_member's_sign": {"agree": 15, "disagree": 0}, "on_each_pair's_order": {"agree": 100, "disagree": 1, "too_close_to_tell": 4}, "mean_difference": -0.707, "mean_absolute_difference_as_percent_of_the_mean_size": 14.8, "mean_absolute_difference_in_changes_between_members_as_percent_of_their_mean_size": 26.2}, "r²SCAN against DD-RSH-CAM": {"on_each_member's_sign": {"agree": 13, "disagree": 0}, "on_each_pair's_order": {"agree": 75, "disagree": 1, "too_close_to_tell": 2}, "mean_difference": -0.792, "mean_absolute_difference_as_percent_of_the_mean_size": 14.8, "mean_absolute_difference_in_changes_between_members_as_percent_of_their_mean_size": 29.4}}}, {"quantity": "formation energy from the elements at 0 K, with the Fermi level in mid-gap, in eV", "methods_and_checks": ["The guest comes from its element at 0 K, and any atom that it replaces returns to its own, so no compound limits their chemical potentials. The Fermi level is in the middle of HSE06's gap, and each method has its own lowest charge there. The elements have r²SCAN's structures and magnetic orders in each method, but for weak moments and moves worth under 0.05 eV, and any change that r²SCAN found in a larger supercell is added in each. Unless it's noted otherwise, the r²SCAN and rev-vdW-DF2 values are VASP's, shifted by our DFT code's difference from it on single points in r²SCAN. The HSE06 value comes from the same code and supercells as its levels, with no dispersion forces. The rev-vdW-DF2 value comes from single points in VASP on r²SCAN's structures and spins, at each charge within 0.5 eV of the lowest in r²SCAN. HSE06's and rev-vdW-DF2's formation energies haven't been checked against measurements."], "members": [{"member": "In3AlAs4 (P-43m)", "note": "The charge in mid-gap is +1 in r²SCAN+rVV10, 0 in HSE06, +1 in rev-vdW-DF2. HSE06's value rests on elemental Nb, and a hybrid is poorly suited to a metal with partly filled d bands.", "r²SCAN+rVV10": 1.77, "HSE06": 1.78, "rev-vdW-DF2": 2.01}, {"member": "GaAlSb2 (P-4m2)", "note": "HSE06's value rests on elemental Nb, and a hybrid is poorly suited to a metal with partly filled d bands.", "r²SCAN+rVV10": 2.16, "HSE06": 2.19, "rev-vdW-DF2": 2.57}, {"member": "Al2SbAs (P-4m2)", "note": "HSE06's value rests on elemental Nb, and a hybrid is poorly suited to a metal with partly filled d bands.", "r²SCAN+rVV10": 2.06, "HSE06": 2.03, "rev-vdW-DF2": 2.49}, {"member": "Ga7AlAs8 (F-43m)", "note": "HSE06's value rests on elemental Nb, and a hybrid is poorly suited to a metal with partly filled d bands.", "r²SCAN": 2.02, "HSE06": 2.06, "rev-vdW-DF2": 2.47}, {"member": "Al4Sb3As (P-43m)", "note": "HSE06's value rests on elemental Nb, and a hybrid is poorly suited to a metal with partly filled d bands.", "r²SCAN+rVV10": 2.1, "HSE06": 2.06, "rev-vdW-DF2": 2.56}, {"member": "Ga3AlAs4 (P-43m)", "note": "HSE06's value rests on elemental Nb, and a hybrid is poorly suited to a metal with partly filled d bands.", "r²SCAN": 2.02, "HSE06": 2.04, "rev-vdW-DF2": 2.51}, {"member": "Al8SbAs7 (F-43m)", "note": "HSE06's value rests on elemental Nb, and a hybrid is poorly suited to a metal with partly filled d bands.", "r²SCAN": 2.0, "HSE06": 1.99, "rev-vdW-DF2": 2.52}, {"member": "AlSb (F-43m)", "note": "HSE06's value rests on elemental Nb, and a hybrid is poorly suited to a metal with partly filled d bands.", "r²SCAN+rVV10": 2.21, "HSE06": 2.2, "rev-vdW-DF2": 2.65}, {"member": "GaAlAs2 (P-4m2)", "note": "HSE06's value rests on elemental Nb, and a hybrid is poorly suited to a metal with partly filled d bands.", "r²SCAN": 2.05, "HSE06": 2.08, "rev-vdW-DF2": 2.5}, {"member": "AlAs (F-43m)", "note": "HSE06's value rests on elemental Nb, and a hybrid is poorly suited to a metal with partly filled d bands.", "r²SCAN": 2.12, "HSE06": 2.12, "rev-vdW-DF2": 2.61}, {"member": "InAl3As4 (P-43m)", "note": "HSE06's value rests on elemental Nb, and a hybrid is poorly suited to a metal with partly filled d bands.", "r²SCAN": 2.02, "HSE06": 2.01, "rev-vdW-DF2": 2.54}, {"member": "Ga3AlP4 (P-43m)", "note": "HSE06's value rests on elemental Nb, and a hybrid is poorly suited to a metal with partly filled d bands.", "r²SCAN": 2.0, "HSE06": 2.01, "rev-vdW-DF2": 2.43}, {"member": "InAlP2 (P-4m2)", "note": "HSE06's value rests on elemental Nb, and a hybrid is poorly suited to a metal with partly filled d bands.", "r²SCAN": 1.78, "HSE06": 1.77, "rev-vdW-DF2": 2.21}, {"member": "AlP (F-43m)", "note": "The charge in mid-gap is 0 in r²SCAN, 0 in HSE06, +1 in rev-vdW-DF2. HSE06's value rests on elemental Nb, and a hybrid is poorly suited to a metal with partly filled d bands.", "r²SCAN": 2.04, "HSE06": 2.02, "rev-vdW-DF2": 2.39}, {"member": "GaAl3P4 (P-43m)", "note": "The charge in mid-gap is 0 in r²SCAN, 0 in HSE06, +1 in rev-vdW-DF2. HSE06's value rests on elemental Nb, and a hybrid is poorly suited to a metal with partly filled d bands.", "r²SCAN": 2.08, "HSE06": 2.06, "rev-vdW-DF2": 2.51}, {"member": "InAl3P4 (P-43m)", "note": "The charge in mid-gap is 0 in r²SCAN, 0 in HSE06, +1 in rev-vdW-DF2. HSE06's value rests on elemental Nb, and a hybrid is poorly suited to a metal with partly filled d bands.", "r²SCAN": 1.93, "HSE06": 1.91, "rev-vdW-DF2": 2.35}, {"member": "YAl3N4 (Cm)", "note": "HSE06's value rests on elemental Nb, and a hybrid is poorly suited to a metal with partly filled d bands.", "r²SCAN": 0.53, "HSE06": 0.57, "rev-vdW-DF2": 0.83}, {"member": "InAl7N8 (Cm)", "note": "HSE06's value rests on elemental Nb, and a hybrid is poorly suited to a metal with partly filled d bands.", "r²SCAN": 2.03, "HSE06": 2.09, "rev-vdW-DF2": 2.24}, {"member": "Al7BN8 (Cm)", "note": "HSE06's value rests on elemental Nb, and a hybrid is poorly suited to a metal with partly filled d bands.", "r²SCAN": 2.24, "HSE06": 2.27, "rev-vdW-DF2": 2.55}, {"member": "LaAlO3 (R-3c)", "note": "HSE06's value rests on elemental Nb, and a hybrid is poorly suited to a metal with partly filled d bands.", "r²SCAN": 0.94, "HSE06": 0.95, "rev-vdW-DF2": 1.16}, {"member": "GaAl7N8 (Cm)", "note": "HSE06's value rests on elemental Nb, and a hybrid is poorly suited to a metal with partly filled d bands.", "r²SCAN": 2.87, "HSE06": 2.92, "rev-vdW-DF2": 3.06}, {"member": "ScAl7N8 (Cm)", "note": "HSE06's value rests on elemental Nb, and a hybrid is poorly suited to a metal with partly filled d bands.", "r²SCAN": 2.38, "HSE06": 2.4, "rev-vdW-DF2": 2.6}, {"member": "AlN (P6_3mc)", "note": "The charge in mid-gap is +2 in r²SCAN, +1 in HSE06, +2 in rev-vdW-DF2. HSE06's value rests on elemental Nb, and a hybrid is poorly suited to a metal with partly filled d bands.", "r²SCAN": 3.1, "HSE06": 3.1, "rev-vdW-DF2": 3.29}, {"member": "Y3Al5O12 (Ia-3d)", "note": "HSE06's value rests on elemental Nb, and a hybrid is poorly suited to a metal with partly filled d bands.", "r²SCAN": 1.15, "HSE06": 1.11, "rev-vdW-DF2": 1.31}, {"member": "MgAl2O4 (Fd-3m)", "note": "The charge in mid-gap is +1 in r²SCAN, +1 in HSE06, +2 in rev-vdW-DF2. HSE06's value rests on elemental Nb, and a hybrid is poorly suited to a metal with partly filled d bands.", "r²SCAN": 3.12, "HSE06": 2.91, "rev-vdW-DF2": 3.36}, {"member": "Al2O3 (R-3c)", "note": "HSE06's value rests on elemental Nb, and a hybrid is poorly suited to a metal with partly filled d bands. It was also given starting structures that our other runs suggested, which other members may have lacked.", "r²SCAN": 4.04, "HSE06": 3.83, "rev-vdW-DF2": 4.3}, {"member": "AlF3 (R-3c)", "note": "HSE06's value rests on elemental Nb, and a hybrid is poorly suited to a metal with partly filled d bands.", "r²SCAN": 3.65, "HSE06": 3.5, "rev-vdW-DF2": 3.66}], "agreement": {"margin": 0.1, "all methods": {"on_each_member's_sign": {"agree": 27, "disagree": 0}, "on_each_pair's_order": {"agree": 241, "disagree": 1, "too_close_to_tell": 109}}, "rev-vdW-DF2 against HSE06": {"on_each_member's_sign": {"agree": 27, "disagree": 0}, "on_each_pair's_order": {"agree": 243, "disagree": 1, "too_close_to_tell": 107}, "mean_difference": 0.359, "mean_absolute_difference_as_percent_of_the_mean_size": 16.7, "mean_absolute_difference_in_changes_between_members_as_percent_of_their_mean_size": 20.8}, "r²SCAN against HSE06": {"on_each_member's_sign": {"agree": 22, "disagree": 0}, "on_each_pair's_order": {"agree": 180, "disagree": 0, "too_close_to_tell": 51}, "mean_difference": 0.0177, "mean_absolute_difference_as_percent_of_the_mean_size": 2.1, "mean_absolute_difference_in_changes_between_members_as_percent_of_their_mean_size": 9.0}, "r²SCAN+rVV10 against HSE06": {"on_each_member's_sign": {"agree": 5, "disagree": 0}, "on_each_pair's_order": {"agree": 6, "disagree": 0, "too_close_to_tell": 4}, "mean_difference": 0.008, "mean_absolute_difference_as_percent_of_the_mean_size": 1.2, "mean_absolute_difference_in_changes_between_members_as_percent_of_their_mean_size": 18.0}}}]}